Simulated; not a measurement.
{"formula": "Ca2InAlO5", "space_group": "Cmc2_1", "property": "band gap under pressure", "method": {"name": "r²SCAN, from cells of slightly less and more volume with the shape and atoms relaxed, at 0 K", "program": "dft", "known_error": "In our tests of r²SCAN on nine mostly stiff crystals without moments, the gap's dE/d ln V was on average 1.0 eV from the measured one and its dE/dP 7 meV per GPa, though a soft crystal's error per GPa can be many times that."}, "notes": ["The remaining notes are on the crystal's structure and ground state.", "The gap in r²SCAN is typically 20 to 30% too narrow, by our tests."], "values": {"gap_slope_with_pressure_meV_per_GPa": 69.2, "gap_slope_with_log_volume_eV": -5.91, "least_direct_gap_slope_with_log_volume_eV": -6.55, "hydrostatic_bulk_modulus_GPa": 85.5}, "structure": {"cell": {"a": 3.238, "b": 12.924, "c": 10.395}, "sites": [["Ca", "4a", 0, 0.094, 0], ["Ca", "4a", 0, 0.1472, 0.372], ["In", "4a", 0, 0.2156, 0.6545], ["Al", "4a", 0, 0.4749, 0.2334], ["O", "4a", 0, 0.0447, 0.6563], ["O", "4a", 0, 0.2748, 0.0123], ["O", "4a", 0, 0.3232, 0.2845], ["O", "4a", 0, 0.3802, 0.6815], ["O", "4a", 0, 0.49, 0.8981]], "relaxed_in": "r²SCAN", "starting_structure": "a calculated one from the Alexandria database"}, "ground_state": {"method": "r²SCAN", "program": "dft", "energy_above_hull_meV_per_atom": 56, "band_gap_eV": 3.74, "magnetic_order": "none"}, "notes_on_the_results": {"notes": ["With 2% less and more volume (steps of 0.02 in ln V), and the shape and atoms relaxed, the pressure changes by +1.79 and −1.63 GPa, which is a bulk modulus of 85.5 GPa. Each 1% of volume changes a by 0.28%, b by −0.14% and c by 0.86%.", "The r²SCAN gap changes by +124 meV when squeezed and by −113 meV when stretched, so dE/d ln V is −5.91 eV and dE/dP is 69.2 meV per GPa.", "The least direct gap changes by +134 meV when squeezed and by −129 meV when stretched, so its dE/d ln V is −6.55 eV and its dE/dP is 76.7 meV per GPa."]}, "run_times": {"this_property": ["r²SCAN relaxation in a fixed cell, 6 runs (18 atoms, 180 k-points): from 16 s to 55 s (both of those: 5 steps) on 16 vCPUs, summing to 2.8 min.", "r²SCAN single point with band energies, 3 runs (18 atoms, 81 k-points, bands at 30 k-points): 33 to 35 s each on 4 vCPUs (Intel Xeon), summing to 1.7 min.", "Together these used 51 vCPU-minutes."]}}